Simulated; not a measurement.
{"formula": "LaCeY2N4", "space_group": "P2/m", "property": "plasma frequency and Fermi velocity", "method": {"name": "r²SCAN", "program": "The DFT code and BoltzTraP2 26.3.1", "known_error": "In our tests on 28 metals, its plasma frequencies missed the measured ones by 13% in the median and were mostly too high, most of all in the magnets Fe and FeSn, at 1.7 and 2.6 times the measured."}, "notes": ["BoltzTraP2 interpolated the bands from 1558 irreducible k-points. The sums over the Fermi surface are at 300 K, without spin–orbit coupling. The plasma frequency is Drude's, unscreened. All electrons are taken to have one mean free path λ, which isn't calculated. Correlations that make electrons heavier are left out.", "These are the figures of the magnetic order that is given, and can change much with that order.", "Where Ce's 4f states lie at the Fermi level, their correlation can make the real velocity and plasma frequency far lower.", "The remaining notes are on the crystal's structure and ground state.", "r²SCAN leaves the 4f electron of trivalent Ce at the Fermi level, which can make an insulator a metal. A partly filled 4f shell has several states in r²SCAN, and a calculation can end in one that is up to 0.1 eV per atom above the lowest.", "r²SCAN can give a metal moments that are too large, or that the real one lacks, and can choose the wrong order."], "caution": "The crystal's structure or ground state is in some doubt; see the notes after the results.", "values": {"plasma_frequency_eV": 2.12, "rms_fermi_velocity_1e5_m_per_s": 2.64, "resistivity_times_mean_free_path_1e-16_ohm_m2": 42.6, "lowest_plasma_frequency_eV": 2.07, "highest_plasma_frequency_eV": 2.17, "resistivity_times_mean_free_path_along_best_axis_1e-16_ohm_m2": 36.7, "resistivity_times_mean_free_path_along_worst_axis_1e-16_ohm_m2": 51.0}, "structure": {"cell": {"a": 6.191, "b": 3.56, "c": 6.173, "beta": 109.31}, "sites": [["La", "1a", 0, 0, 0], ["Ce", "1f", 0, 0.5, 0.5], ["Y", "1e", 0.5, 0.5, 0], ["Y", "1g", 0.5, 0, 0.5], ["N", "2m", 0.2588, 0, 0.747], ["N", "2n", 0.2615, 0.5, 0.2614]], "relaxed_in": "r²SCAN", "starting_structure": "a calculated one from the Alexandria database"}, "ground_state": {"method": "r²SCAN", "program": "dft", "energy_above_hull_meV_per_atom": 38, "magnetic_order": "antiferromagnetic", "kind_of_order_is_decided_in_this_method": false}, "notes_on_the_results": {"notes": ["The plasma frequency is 2.17 eV at 3° from a, 2.11 at 3° from the normal to the ab plane and 2.07 along b, with a root mean square of 2.12. On their own k-mesh, these sums have 0.39 states per eV and atom at the Fermi level.", "The resistivity times λ is 36.7 × 10⁻¹⁶ Ω m² at 2° from [10−1], 42.5 along b and 51.0 at 2° from [101], with a harmonic mean of 42.6.", "The remaining notes are on the crystal's structure and ground state.", "The magnetic order is undecided, since the lowest states are too close to rank with confidence."]}, "run_times": {"this_property": ["r²SCAN single point with band energies, 9 runs (16 atoms, 336 k-points, spin-polarised): from 49 s (bands at 88 k-points) to 2.0 min (bands at 520 k-points) on 16 vCPUs (Intel Xeon), summing to 13 min.", "BoltzTraP2, band interpolation and Boltzmann transport, 4 runs (16 atoms, 10 bands): from 4 s (88 irreducible k-points) to 15 s (1,558 irreducible k-points) on 4 vCPUs (AMD EPYC), summing to 28 s.", "Together these used 3.5 vCPU-hours."]}}